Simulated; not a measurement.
{"material": "amorphous SiO₂/largely crystalline HfO₂ with an oxide layer of 50% B and 50% Ra", "family": "dipole layers between amorphous silica and largely crystalline hafnia", "design": {"dopant": "Ra", "codopant": "B", "share": 50}, "added_cations_1e14_per_cm2": {"B": 3.63, "Ra": 3.63}, "method": "Learned potentials made this structure. NEP89 quenched the two films, and PET-MAD relaxed them, and then, with every mass set to 25 u, melted the middle of the stack at 5000 K, held it at 3200 K for 4.5 ps, cooled it to 1400 K in 9 ps and then to 100 K, and relaxed it. r²SCAN at 500 eV (PAW, Γ point, dipole correction) then relaxed it for up to 12 steps, towards 0.12 eV/Å. Atoms tagged 0 stayed where the potentials put them, and those tagged 2 moved as one body. The undoped stacks' and crystalline oxides' values were calculated beforehand in the DFT code, with the same PAW files. A threshold shift is the vacuum step of a blank, which is the same stack with a layer of HfO₂, less this stack's.", "check_against_measurements": "This method missed its check: for six elements, differences between mean shifts were 0.32 V off, where 0.25 was allowed and predicting no change gives 0.44. That supports a large change's direction, and not its size. The other quantities are unchecked. No measured shift was compared for B. No measured shift was compared for Ra.", "limits": "There is no silicon channel, gate metal or fixed charge, and the layer was put at the interface by hand. The potentials have no explicit long-range electrostatics. PET-MAD's energies favour large dipoles more than r²SCAN's do, so it probably exaggerates differences between layers. The slab's free faces can set its gap. The melt's height is fixed by an assumed volume for each oxide, which the added thickness mostly repeats.", "note": "This is one small glass. Its step scatters from glass to glass by 0.6 to 1.2 V, depending on the layer, so only the mean of many is a prediction. A state's shares are as the DFT code divides it among the atoms, and another division would give other shares.", "zero_of_the_shifts": "The blank only adds HfO₂ to HfO₂, which should shift nothing, yet its vacuum step lies 0.26 ± 0.05 V from that of the stack with no layer, for an unknown cause. So the zero of these shifts is unsure by about that much, and those from the blank were mostly more negative than the measured ones.", "threshold_shift_of_all_cells_V": {"mean": -0.933, "standard_error": 0.08, "cells": 128, "mean_from_the_stack_with_no_layer": -0.669}, "r2SCAN": {"vacuum_step_hafnia_less_silica_eV": 0.689, "slab_gap_eV": 3.29, "highest_filled_state_shares": {"O": 0.96, "Si": 0.0, "Hf": 0.04, "Ra": 0.0, "B": 0.0}, "lowest_empty_state_shares": {"O": 0.67, "Si": 0.26, "Hf": 0.01, "Ra": 0.03, "B": 0.03}, "threshold_shift_V": -2.379, "largest_force_left_eV_per_angstrom": 0.561, "dopants": {"B": {"effective_coordination_number": 2.82, "oxygen_bond_angstrom": 1.374, "share_of_its_oxygens_on_Si": 0.5, "share_of_its_oxygens_on_Hf": 0.33}, "Ra": {"effective_coordination_number": 5.94, "oxygen_bond_angstrom": 2.831, "share_of_its_oxygens_on_Si": 0.2, "share_of_its_oxygens_on_Hf": 0.8}}, "Si_O_Si_bridges": 45, "oxygens_on_one_Si": 7, "O_O_bonds": 0}, "structure_from_the_learned_potentials": {"cell_angstrom": [10.5, 10.5, 29.0], "elements": "O O O O O O O O O Si O O Si Si O Si Si Si O O O O O O O Si O O O O O Si O O O O O O O O O O Si Si Si O Si O O O Si O O O Si Si O O Si Si Si O Si O Si Si O O Si O Si Si O Hf O O O O O O O Hf Hf O O O Hf Hf O Hf O O O Hf Hf O Hf O O O Hf O O O O O O Hf O O O O Hf O O Hf O Hf Hf O O O O Hf O Hf O O O O O Hf O Hf Hf O Hf Hf O Hf O Hf O O O Ra O Ra O O B O Ra B O O O Ra B B O O", "tags": "100100010010101110101101110110001101111000110010000000101110111110110000222121121221112121122211111112121211212221111122122112111222221221222122111111111111111111", "positions_angstrom": [[3.833, 2.556, 9.757], [7.977, 2.748, 6.707], [0.426, 9.484, 7.29], [9.796, 1.772, 15.987], [2.584, 2.646, 5.58], [4.185, 0.449, 6.041], [9.515, 9.741, 5.103], [1.723, 5.896, 9.754], [2.039, 4.202, 7.606], [7.746, 1.691, 7.903], [10.453, 10.473, 14.24], [6.371, 1.012, 7.446], [2.61, 1.688, 9.203], [0.568, 9.525, 5.663], [5.198, 4.693, 10.738], [5.446, 5.571, 9.363], [1.752, 6.751, 11.125], [9.56, 9.828, 8.077], [7.26, 8.908, 9.673], [1.297, 8.131, 5.166], [8.634, 6.017, 10.026], [2.458, 0.22, 10.197], [8.597, 4.931, 5.466], [8.622, 7.956, 11.777], [7.488, 1.979, 9.498], [2.76, 4.699, 12.969], [0.085, 3.268, 6.078], [2.049, 1.242, 13.795], [5.844, 7.097, 9.46], [8.351, 9.051, 7.322], [9.152, 0.88, 7.907], [5.559, 10.349, 6.699], [3.597, 3.455, 12.297], [9.085, 5.057, 12.472], [2.138, 6.81, 7.341], [1.94, 8.354, 11.096], [9.686, 9.474, 9.691], [5.555, 0.085, 10.055], [2.857, 6.085, 12.12], [9.245, 4.48, 8.05], [2.243, 1.184, 7.732], [7.773, 6.522, 7.417], [9.213, 6.395, 11.477], [3.141, 9.413, 11.12], [9.147, 3.828, 6.541], [1.614, 5.299, 5.283], [4.66, 3.221, 11.075], [8.038, 7.598, 5.08], [1.598, 0.23, 5.33], [6.657, 4.666, 8.677], [1.607, 3.85, 6.088], [4.051, 5.562, 8.6], [10.165, 6.702, 6.446], [6.602, 9.758, 5.559], [6.672, 1.073, 10.587], [1.216, 6.734, 6.006], [1.182, 2.04, 9.975], [9.847, 4.396, 14.88], [5.637, 8.845, 9.447], [2.69, 1.112, 6.163], [10.136, 4.081, 13.348], [0.274, 6.656, 11.712], [8.398, 9.22, 10.708], [4.314, 8.62, 10.448], [0.505, 1.064, 13.201], [8.066, 5.465, 8.597], [5.852, 2.187, 11.524], [7.847, 0.146, 11.443], [8.619, 6.443, 6.044], [5.19, 9.317, 7.931], [2.451, 5.576, 8.354], [8.099, 9.102, 5.71], [5.6, 3.987, 22.103], [4.131, 7.488, 23.49], [2.835, 2.241, 23.865], [6.484, 4.306, 18.269], [5.277, 9.237, 23.915], [9.415, 2.729, 18.512], [3.77, 5.185, 16.782], [8.13, 3.989, 21.913], [3.354, 10.093, 12.561], [6.717, 5.737, 22.393], [1.466, 2.241, 22.39], [1.129, 2.45, 20.285], [1.143, 5.766, 20.267], [3.873, 3.18, 18.754], [1.468, 9.239, 22.388], [7.396, 9.428, 18.21], [0.029, 2.237, 23.917], [4.984, 0.359, 19.869], [1.168, 4.217, 18.253], [2.836, 9.242, 23.862], [2.834, 5.744, 23.864], [4.131, 0.488, 23.493], [10.448, 4.059, 19.893], [5.928, 2.174, 20.288], [5.288, 4.055, 19.834], [3.91, 5.703, 19.66], [7.424, 9.168, 16.237], [3.386, 4.918, 14.455], [2.21, 9.256, 18.729], [2.881, 7.489, 21.905], [3.468, 7.73, 18.193], [5.276, 5.737, 23.915], [6.154, 7.508, 18.226], [8.085, 5.74, 23.869], [3.832, 9.164, 20.14], [8.895, 3.506, 16.46], [0.35, 3.99, 22.103], [0.926, 9.077, 20.238], [0.352, 7.49, 22.102], [0.029, 9.239, 23.915], [9.382, 7.489, 23.495], [2.223, 2.161, 16.514], [8.659, 0.444, 18.418], [7.555, 6.018, 18.568], [5.684, 0.068, 18.014], [0.995, 0.741, 16.062], [4.13, 3.987, 23.493], [8.131, 0.489, 21.911], [7.332, 2.85, 15.596], [8.087, 2.241, 23.87], [8.132, 7.488, 21.911], [2.41, 5.895, 18.28], [8.744, 7.919, 18.719], [6.718, 2.24, 22.395], [6.395, 9.292, 20.199], [8.691, 5.474, 17.019], [9.118, 5.588, 19.807], [2.88, 0.49, 21.907], [5.603, 0.49, 22.103], [9.383, 0.488, 23.494], [0.352, 0.489, 22.099], [1.466, 5.741, 22.389], [4.906, 7.492, 19.867], [5.277, 2.238, 23.92], [6.719, 9.239, 22.393], [2.134, 2.313, 18.548], [5.605, 7.488, 22.102], [9.381, 3.988, 23.497], [8.086, 9.242, 23.868], [10.269, 7.393, 19.947], [2.878, 3.99, 21.909], [0.028, 5.74, 23.918], [1.194, 4.348, 12.995], [4.878, 2.769, 16.28], [1.817, 9.53, 16.688], [10.1, 7.347, 15.79], [6.371, 5.861, 20.325], [3.148, 0.585, 18.803], [3.252, 0.436, 13.678], [10.083, 2.421, 13.084], [7.816, 0.562, 14.476], [2.99, 5.455, 15.698], [1.932, 6.245, 15.944], [0.478, 0.881, 18.142], [4.168, 0.452, 14.62], [4.656, 8.612, 15.991], [1.244, 0.882, 10.674], [9.659, 1.33, 18.375], [0.914, 7.368, 18.278], [0.562, 0.422, 11.709]]}, "structure_after_r2SCAN": {"cell_angstrom": [10.5, 10.5, 29.0], "elements": "O O O O O O O O O Si O O Si Si O Si Si Si O O O O O O O Si O O O O O Si O O O O O O O O O O Si Si Si O Si O O O Si O O O Si Si O O Si Si Si O Si O Si Si O O Si O Si Si O Hf O O O O O O O Hf Hf O O O Hf Hf O Hf O O O Hf Hf O Hf O O O Hf O O O O O O Hf O O O O Hf O O Hf O Hf Hf O O O O Hf O Hf O O O O O Hf O Hf Hf O Hf Hf O Hf O Hf O O O Ra O Ra O O B O Ra B O O O Ra B B O O", "tags": "100100010010101110101101110110001101111000110010000000101110111110110000222121121221112121122211111112121211212221111122122112111222221221222122111111111111111111", "positions_angstrom": [[3.736, 2.628, 9.776], [7.977, 2.748, 6.707], [0.426, 9.484, 7.29], [8.841, 1.813, 15.973], [2.584, 2.646, 5.58], [4.185, 0.449, 6.041], [9.515, 9.741, 5.103], [1.641, 5.811, 9.71], [2.039, 4.202, 7.606], [7.746, 1.691, 7.903], [10.111, 10.734, 14.154], [6.371, 1.012, 7.446], [2.541, 1.73, 9.216], [0.568, 9.525, 5.663], [5.18, 4.735, 10.746], [5.443, 5.599, 9.377], [1.624, 6.765, 11.018], [9.56, 9.828, 8.077], [7.195, 8.947, 9.666], [1.297, 8.131, 5.166], [8.563, 6.096, 9.99], [2.327, 0.301, 10.239], [8.597, 4.931, 5.466], [8.504, 8.042, 11.764], [7.461, 2.04, 9.472], [2.516, 4.786, 12.93], [0.085, 3.268, 6.078], [1.816, 1.458, 13.373], [5.754, 7.146, 9.501], [8.351, 9.051, 7.322], [9.152, 0.88, 7.907], [5.559, 10.349, 6.699], [3.457, 3.591, 12.273], [8.889, 5.22, 12.461], [2.138, 6.81, 7.341], [1.845, 8.34, 10.785], [9.623, 9.47, 9.676], [5.506, 0.171, 9.982], [2.7, 6.157, 12.061], [9.245, 4.48, 8.05], [2.243, 1.184, 7.732], [7.773, 6.522, 7.417], [9.086, 6.5, 11.456], [2.98, 9.42, 11.1], [9.147, 3.828, 6.541], [1.614, 5.299, 5.283], [4.554, 3.302, 11.1], [8.038, 7.598, 5.08], [1.598, 0.23, 5.33], [6.657, 4.666, 8.677], [1.607, 3.85, 6.088], [4.051, 5.562, 8.6], [10.165, 6.702, 6.446], [6.602, 9.758, 5.559], [6.602, 1.156, 10.549], [1.216, 6.734, 6.006], [1.078, 2.117, 9.896], [9.486, 4.445, 14.858], [5.574, 8.919, 9.481], [2.69, 1.112, 6.163], [9.892, 4.199, 13.333], [0.15, 6.736, 11.585], [8.323, 9.3, 10.699], [4.276, 8.748, 10.522], [0.215, 1.234, 13.065], [8.066, 5.465, 8.597], [5.749, 2.238, 11.5], [7.752, 0.222, 11.404], [8.619, 6.443, 6.044], [5.19, 9.317, 7.931], [2.451, 5.576, 8.354], [8.099, 9.102, 5.71], [4.682, 4.181, 22.033], [3.213, 7.681, 23.421], [1.917, 2.434, 23.796], [5.563, 4.534, 18.167], [4.359, 9.431, 23.846], [8.507, 2.947, 18.414], [2.704, 5.386, 16.756], [7.212, 4.182, 21.843], [2.997, 9.964, 12.603], [5.799, 5.931, 22.324], [0.548, 2.434, 22.321], [0.254, 2.652, 20.201], [0.27, 5.916, 20.218], [2.937, 3.498, 18.72], [0.549, 9.433, 22.318], [6.549, 9.617, 18.067], [-0.89, 2.431, 23.847], [4.131, 0.545, 19.788], [0.264, 4.409, 18.165], [1.918, 9.436, 23.793], [1.916, 5.937, 23.795], [3.212, 0.681, 23.423], [9.544, 4.224, 19.81], [5.038, 2.372, 20.207], [4.443, 4.258, 19.772], [3.08, 5.916, 19.766], [6.705, 9.407, 16.135], [2.977, 5.035, 14.455], [1.402, 9.43, 18.726], [1.962, 7.683, 21.836], [2.636, 7.86, 18.206], [4.357, 5.93, 23.846], [5.322, 7.697, 18.083], [7.167, 5.934, 23.8], [2.986, 9.359, 20.108], [8.197, 3.707, 16.278], [-0.568, 4.184, 22.034], [0.046, 9.253, 20.157], [-0.567, 7.683, 22.033], [-0.889, 9.433, 23.846], [8.463, 7.682, 23.426], [1.371, 2.25, 16.416], [7.752, 0.654, 18.423], [6.718, 6.197, 18.431], [4.798, 0.223, 17.938], [0.086, 0.865, 16.12], [3.211, 4.18, 23.424], [7.213, 0.683, 21.842], [6.628, 3.206, 15.371], [7.169, 2.435, 23.801], [7.214, 7.682, 21.842], [1.627, 6.01, 18.424], [7.905, 8.108, 18.619], [5.8, 2.433, 22.326], [5.52, 9.448, 20.125], [7.854, 5.638, 16.883], [8.254, 5.776, 19.703], [1.962, 0.683, 21.837], [4.684, 0.683, 22.034], [8.465, 0.681, 23.425], [-0.566, 0.683, 22.03], [0.548, 5.934, 22.32], [4.126, 7.724, 19.778], [4.359, 2.432, 23.851], [5.8, 9.432, 22.323], [1.272, 2.524, 18.465], [4.686, 7.682, 22.033], [8.462, 4.182, 23.428], [7.168, 9.435, 23.799], [9.403, 7.57, 19.85], [1.96, 4.183, 21.84], [-0.89, 5.933, 23.848], [0.944, 4.445, 12.908], [4.138, 2.997, 16.229], [0.997, 9.687, 16.71], [9.445, 7.547, 15.841], [5.554, 6.074, 20.231], [2.277, 0.81, 18.805], [2.938, 0.594, 13.497], [9.79, 2.584, 12.961], [7.02, 0.802, 14.308], [2.251, 5.749, 15.507], [1.362, 6.698, 15.276], [-0.433, 1.098, 18.126], [3.865, 0.702, 14.419], [3.74, 8.754, 15.906], [1.053, 0.974, 10.632], [8.734, 1.547, 18.315], [0.113, 7.462, 18.232], [0.233, 0.536, 11.563]]}, "run_times": ["melt and quench of 2 cells with the learned potential PET-MAD, 64 runs (162 atoms): 3,363 to 5,382 s each on 4 vCPUs (AMD EPYC).", "r²SCAN relaxation, 128 runs (162 atoms): 277 to 1,927 s each on 16 vCPUs (AMD EPYC, Intel Xeon).", "HSE06 single point, 4 runs (162 atoms): 402 to 919 s each on 16 vCPUs (AMD EPYC, Intel Xeon)."]}